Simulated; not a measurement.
{"material": "amorphous Y₇₀Zr₁₉Si₁₁ oxide", "family": "amorphous high-κ oxides", "design": {"base": "Y", "second": "Si", "second_percent": 11, "third": "Zr", "third_percent": 19, "fourth": null, "fourth_percent": 0, "nitrogen": 0}, "nominal_atomic_percent": {"O": 62.26, "Si": 4.15, "Y": 26.42, "Zr": 7.17}, "method": "One cell of this glass, which learned potentials quenched from the melt and DFT then relaxed. One cell's values scatter about the glass's. Springs kept the hot anions from pairing. So fast a quench leaves more disorder than a real glass has, and the composition may really crystallise or unmix. VASP then calculated the cells in r²SCAN+rVV10 at one k-point, without spin. A cell counts as relaxed if no force is over 0.15 eV/Å. A learned potential proposes how the ions follow a strain or a field, and directions in which it slides are pinned. That can leave one cell's modulus a fifth too high. The moduli are Voigt's averages, an upper bound. Neighbours are counted within 1.32 times the cation's usual distance to its three nearest anions, and their means are over the cations. The mean bond length averages each kind of bond's median. The formation energy is from the elements' crystals and molecules, whose runs had their own cutoff and k-meshes, with no correction. The electrons' responses are plain r²SCAN's. The spectrum is of independent electrons on a finer mesh, with the empty bands raised by HSE06's shift. Tauc's line is fitted where α is 30,000 to 200,000 per cm, and no gap is given where it ends well below the cells' lowest transitions. The index is at 633 nm, from ε∞ in a finite field, with that spectrum's dispersion.", "check_against_measurements": {"summary": "Against measurements on dense films and bulk glasses of oxides and oxynitrides, this method's mean error, and its root-mean-square error in a change, were: density 1% low and 5% (45 cases); Young's modulus 18% low and 21% (29 cases); index 1% high and 3% (34 cases); dielectric constant κ 3% low and 37% (76 cases); Tauc gap 13% low and 23% (31 cases, and 1 with no value). Over amorphous materials of all sorts, they were 1% high and 2% for 50 bond lengths, and 1% high and 13% for 53 coordination numbers. No formation energy or thermal conductivity was compared.", "properties": {"density": {"bar": "met", "least_change_taken_as_resolved": "12%"}, "Young's modulus": {"bar": "missed, with an error in a change of 21% (23% among films), against a bar of 11% and 64% for predicting no change", "least_change_taken_as_resolved": "26%"}, "refractive index": {"bar": "missed, with an error in a change of 4.1% among films, against a bar of 3.5% and 19% for predicting no change", "least_change_taken_as_resolved": "7%"}, "dielectric constant κ": {"bar": "missed, with an error in a change of 37% (45% among films), against a bar of 15% and 90% for predicting no change", "least_change_taken_as_resolved": "57%"}, "Tauc gap": {"bar": "missed, with an error in a change of 23%, against a bar of 9% and 39% for predicting no change", "least_change_taken_as_resolved": "26%"}, "mean bond length": {"bar": "missed, with an error in a change of 2.7% among films, against a bar of 2% and 22% for predicting no change", "least_change_taken_as_resolved": "4%"}, "mean coordination number": {"bar": "missed, with an error in a change of 13% (15% among films), against a bar of 10% and 69% for predicting no change", "least_change_taken_as_resolved": "17%"}}}, "atoms_in_the_cell": {"O": 61, "Si": 4, "Y": 26, "Zr": 7}, "density_g_per_cm3": 5.084, "youngs_modulus_gpa": 124.469, "mean_coordination": 6.216, "mean_bond_length_angstrom": 2.234, "formation_energy_ev_per_atom": -3.742, "static_dielectric_constant": 16.992, "refractive_index": 1.989, "tauc_gap_ev": 5.576, "bulk_modulus_gpa": 106.931, "shear_modulus_gpa": 47.653, "electronic_dielectric_constant": 3.85, "hse06_gap_between_levels_at_gamma_ev": 5.652, "failures": [], "structure_from_the_learned_potential": {"cubic_cell_side_angstrom": 10.956, "positions_angstrom": {"O": [[3.938, 10.307, 5.371], [10.284, 10.738, 5.834], [10.546, 1.27, 10.022], [1.95, 0.058, 9.573], [1.925, 9.269, 0.66], [0.722, 8.857, 7.577], [8.689, 10.816, 8.278], [3.682, 8.304, 8.711], [6.346, 5.495, 6.428], [5.829, 5.128, 0.314], [3.635, 7.269, 0.827], [0.53, 5.981, 5.582], [3.455, 4.535, 1.101], [7.007, 1.967, 7.342], [8.882, 7.602, 8.728], [8.277, 2.496, 10.47], [6.27, 2.885, 4.721], [8.828, 7.759, 6.065], [2.997, 8.801, 2.995], [5.821, 10.254, 3.296], [0.123, 7.272, 1.455], [3.253, 7.571, 5.464], [6.71, 4.943, 2.971], [3.491, 4.934, 7.022], [6.257, 7.408, 8.51], [10.269, 2.147, 7.533], [3.028, 5.209, 9.591], [4.983, 1.697, 10.197], [9.501, 9.484, 0.629], [1.75, 5.5, 2.918], [5.621, 7.36, 3.081], [4.029, 1.642, 3.665], [9.354, 4.878, 7.533], [0.983, 4.43, 7.959], [9.167, 10.52, 3.067], [3.12, 2.871, 8.731], [2.005, 0.366, 6.936], [5.771, 10.261, 8.708], [9.285, 2.321, 5.094], [2.016, 3.242, 5.144], [8.561, 7.826, 3.376], [0.32, 0.744, 1.617], [5.992, 8.138, 5.756], [5.875, 2.815, 1.967], [4.467, 9.705, 0.868], [8.785, 5.18, 10.258], [3.042, 1.863, 1.086], [7.13, 7.804, 0.383], [0.138, 8.599, 4.173], [9.628, 4.992, 1.886], [1.508, 0.246, 4.19], [0.185, 3.262, 3.336], [4.414, 1.642, 6.549], [9.238, 4.826, 4.332], [5.807, 4.132, 8.909], [0.516, 6.848, 9.727], [4.359, 4.483, 3.591], [7.025, 0.102, 0.645], [8.829, 2.578, 2.381], [7.627, 10.507, 5.678], [0.88, 3.507, 0.009]], "Si": [[3.26, 8.774, 1.416], [5.796, 3.617, 3.383], [9.641, 3.837, 3.041], [2.548, 4.36, 8.281]], "Y": [[7.32, 6.424, 4.664], [5.785, 0.7, 5.015], [1.541, 5.669, 0.502], [1.795, 8.611, 9.487], [4.977, 0.824, 1.568], [7.522, 8.983, 7.547], [9.137, 0.83, 0.805], [7.524, 5.638, 8.518], [0.22, 9.395, 2.025], [3.781, 0.596, 8.408], [1.701, 9.407, 5.583], [10.632, 3.866, 6.013], [10.538, 1.137, 3.806], [2.491, 3.279, 2.708], [7.41, 9.209, 1.949], [9.36, 7.336, 10.85], [2.53, 5.512, 4.974], [0.101, 0.135, 8.136], [10.13, 3.496, 9.382], [7.742, 4.105, 0.91], [5.49, 3.544, 6.835], [4.627, 7.0, 7.184], [10.567, 6.822, 7.568], [5.435, 8.556, 10.13], [6.968, 1.036, 9.442], [10.66, 6.467, 3.45]], "Zr": [[9.212, 9.287, 4.785], [8.671, 1.177, 6.588], [1.357, 1.469, 0.058], [4.452, 3.7, 10.35], [4.887, 5.859, 1.864], [4.684, 8.745, 4.308], [2.772, 1.374, 5.293]]}}, "structure_relaxed_by_dft": {"cubic_cell_side_angstrom": 10.967, "positions_angstrom": {"O": [[3.947, 10.327, 5.369], [10.302, 10.753, 5.831], [10.567, 1.277, 10.023], [1.957, 0.055, 9.58], [1.922, 9.282, 0.656], [0.715, 8.868, 7.586], [8.707, 10.832, 8.286], [3.687, 8.334, 8.715], [6.351, 5.509, 6.449], [5.831, 5.139, 0.312], [3.627, 7.273, 0.829], [0.529, 5.984, 5.594], [3.458, 4.54, 1.112], [7.009, 1.953, 7.33], [8.877, 7.607, 8.746], [8.293, 2.497, 10.479], [6.267, 2.885, 4.728], [8.837, 7.765, 6.072], [3.005, 8.813, 2.996], [5.831, 10.271, 3.302], [0.126, 7.282, 1.463], [3.259, 7.582, 5.466], [6.715, 4.946, 2.974], [3.493, 4.935, 7.031], [6.257, 7.417, 8.522], [10.274, 2.159, 7.536], [3.045, 5.209, 9.604], [4.989, 1.683, 10.197], [9.521, 9.496, 0.63], [1.748, 5.5, 2.922], [5.628, 7.374, 3.078], [4.028, 1.656, 3.662], [9.359, 4.886, 7.555], [0.985, 4.424, 7.973], [9.186, 10.525, 3.068], [3.118, 2.864, 8.753], [2.013, 0.356, 6.934], [5.799, 10.267, 8.706], [9.288, 2.317, 5.093], [2.006, 3.244, 5.151], [8.565, 7.836, 3.386], [0.331, 0.754, 1.62], [5.997, 8.145, 5.759], [5.874, 2.824, 1.965], [4.475, 9.713, 0.866], [8.802, 5.185, 10.276], [3.064, 1.89, 1.055], [7.141, 7.816, 0.383], [0.14, 8.607, 4.179], [9.629, 5.003, 1.893], [1.514, 0.254, 4.191], [0.181, 3.265, 3.331], [4.416, 1.645, 6.564], [9.244, 4.83, 4.342], [5.821, 4.11, 8.929], [0.514, 6.857, 9.739], [4.358, 4.495, 3.6], [7.034, 0.096, 0.636], [8.836, 2.578, 2.377], [7.641, 10.506, 5.685], [0.884, 3.516, 0.015]], "Si": [[3.26, 8.783, 1.412], [5.793, 3.623, 3.389], [9.643, 3.84, 3.047], [2.555, 4.354, 8.294]], "Y": [[7.323, 6.436, 4.676], [5.797, 0.698, 5.033], [1.541, 5.677, 0.506], [1.793, 8.623, 9.494], [4.983, 0.827, 1.568], [7.527, 8.997, 7.562], [9.152, 0.822, 0.8], [7.524, 5.643, 8.545], [0.23, 9.407, 2.036], [3.79, 0.573, 8.414], [1.706, 9.421, 5.59], [10.634, 3.872, 6.029], [10.551, 1.14, 3.805], [2.481, 3.275, 2.708], [7.414, 9.221, 1.961], [9.375, 7.343, 10.874], [2.53, 5.517, 4.977], [0.111, 0.144, 8.135], [10.143, 3.507, 9.396], [7.75, 4.11, 0.908], [5.503, 3.546, 6.843], [4.632, 7.007, 7.189], [10.567, 6.835, 7.58], [5.447, 8.57, 10.14], [6.975, 1.054, 9.442], [10.667, 6.475, 3.46]], "Zr": [[9.222, 9.295, 4.792], [8.688, 1.17, 6.594], [1.364, 1.474, 0.051], [4.441, 3.691, 10.374], [4.891, 5.865, 1.863], [4.691, 8.754, 4.308], [2.779, 1.382, 5.3]]}}, "run_times": ["melt and quench on the learned potential PET-MAD-S 1.6 (with VASP's single points, to correct its pressure), 6 runs (98 atoms): 5,315 to 9,457 s each on 4 vCPUs (AMD EPYC).", "r²SCAN+rVV10 relaxation in VASP, 6 runs (98 atoms): 320 to 702 s each on 16 vCPUs (AMD EPYC, Intel Xeon).", "r²SCAN response to a field in VASP, 4 runs (98 atoms): 1,148 to 1,652 s each on 16 vCPUs (AMD EPYC, Intel Xeon).", "r²SCAN+rVV10 force constants in VASP, 4 runs (98 atoms): 490 to 1,071 s each on 16 vCPUs (AMD EPYC, Intel Xeon).", "r²SCAN+rVV10 elastic constants in VASP, 6 runs (98 atoms): 664 to 1,392 s each on 16 vCPUs (AMD EPYC, Intel Xeon).", "HSE06 levels in VASP, 4 runs (98 atoms): 187 to 355 s each on 16 vCPUs (AMD EPYC).", "r²SCAN optical spectrum in VASP, 4 runs (98 atoms): 501 to 692 s each on 16 vCPUs (AMD EPYC, Intel Xeon)."]}